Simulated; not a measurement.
{"formula": "CdZnS2", "space_group": "I-42d", "property": "surface energy and band edges", "of": {"face": "(1 0 2)", "termination": "S, with Cd2Zn2S2 at 0.12 Å beneath it as cut"}, "method": {"name": "r²SCAN on a slab, with HSE06 for the band edges that are marked so", "program": "dft", "known_error": "In our tests on ten faces, ionisation energies were on average 0.4 eV off in HSE06 and 0.8 in r²SCAN, and up to 1.1 and 1.7 too low (MgO), and seven faces' affinities 0.3 and 0.4 eV off on average, and up to 0.9 and 1.2; the surface energy is untested."}, "notes": ["The cut breaks 4.5 Cd–S (2.54 Å) and 4.5 Zn–S (2.34 Å) bonds per nm², for the two new faces together.", "The slab is bare and stoichiometric. A learned potential (PET-OMat) chose its cut and starting positions, from which r²SCAN relaxed it, with its middle held. A reconstruction may have been missed.", "The remaining notes are on the crystal's structure and ground state.", "The gap in r²SCAN is typically 20 to 30% too narrow, by our tests."], "values": {"surface_energy_J_per_m2": 0.5, "ionisation_energy_eV": 6.3, "electron_affinity_eV": 4.32, "ionisation_energy_hse06_eV": 6.71, "electron_affinity_hse06_eV": 4.12, "gap_at_face_eV": 1.98, "tensile_surface_stress_averaged_over_directions_N_per_m": 0.1, "outer_atoms_move_out_from_slab_middle_A": {"S": 0.12}}, "structure": {"cell": {"a": 5.661, "c": 11.116}, "sites": [["Cd", "4a", 0, 0, 0], ["Zn", "4b", 0, 0, 0.5], ["S", "8d", 0.2803, 0.25, 0.125]], "relaxed_in": "r²SCAN", "starting_structure": "a calculated one from the Alexandria database", "slab": {"atoms": 72, "thickness_A": 17.8, "surface_cell": {"a": 5.66, "b": 15.87, "gamma": 90.0}}}, "ground_state": {"method": "r²SCAN", "program": "dft", "energy_above_hull_meV_per_atom": 8, "magnetic_order": "none"}, "run_times": {"this_property": ["The learned potential PET-OMat, first guess at the structure, which DFT may not use (8 atoms): 10 s on 4 vCPUs (Intel Xeon).", "The learned potential PET-OMat, screening and relaxations of candidate slabs, 3 runs (at most 128 atoms): from 35 s (1 face) to 4.1 min (13 faces) on 16 vCPUs, summing to 5.3 min.", "r²SCAN relaxation in a fixed cell, 6 runs (cell with vacuum): from 14 s (24 atoms, 9 k-points, 4 steps) to 48 s (72 atoms, 6 k-points, 5 steps) on 16 vCPUs (AMD EPYC), summing to 2.5 min.", "r²SCAN single point, 8 runs: from 8 s (8 atoms, 54 k-points) to 42 s (24 atoms, 16 k-points, cell with vacuum) on 4 vCPUs (AMD EPYC), summing to 2.8 min.", "r²SCAN single point, 5 runs (cell with vacuum): from 16 s (32 atoms, 16 k-points) to 53 s (72 atoms, 8 k-points) on 16 vCPUs (AMD EPYC), summing to 2.2 min.", "r²SCAN single point with band energies, 3 runs (cell with vacuum): from 47 s (32 atoms, 16 k-points, bands at 38 k-points) to 2.0 min (72 atoms, 8 k-points, bands at 18 k-points) on 16 vCPUs (AMD EPYC), summing to 3.6 min.", "r²SCAN single point with band energies (8 atoms, 75 k-points, bands at 1 k-point): 7 s on 4 vCPUs (AMD EPYC).", "HSE06 single point, 4 runs: from 14 s (8 atoms, 75 k-points) to 2.1 min (48 atoms, 3 k-points, cell with vacuum) on 16 vCPUs (AMD EPYC), summing to 3.6 min.", "Together these used 4.8 vCPU-hours.", "These runs were for 3 cuts of its faces together."]}}